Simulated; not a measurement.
{"formula": "K3ScSb2Se6", "space_group": "C2/m", "property": "Mössbauer parameters", "of": {"nucleus": "121Sb"}, "method": {"name": "r²SCAN+rVV10", "program": "dft", "known_error": "In our tests its isomer shifts missed 16 measured ones by 0.5 mm/s on average, and its quadrupole couplings missed 83 measured ones of various elements, three of them Sb's, by 10% in the median."}, "notes": ["The parameters are for atoms at rest. Velocities are for the γ ray of 37.13 keV. The coupling is eQVzz, for the ground level's tabulated quadrupole moment Q of −543 mb (Stone, IAEA, INDC(NDS)-0833, 2021).", "The isomer shift is against InSb, from the density at the nucleus by a straight line that is fitted to the measured shifts of 16 sites. In our tests that line put InSb itself at +0.47 mm/s, and not at zero. How well it ranks similar crystals hasn't been tested.", "Spin–orbit coupling is left out, which can move the gradients at and beside Sb. In our tests it moved some heavy elements' by next to nothing, and Bi's in Bi₂Se₃ by over half.", "The remaining notes are on the crystal's structure and ground state.", "The gap in r²SCAN+rVV10 is typically 20 to 30% too narrow, by our tests."], "values": {"sites": {"Sb": {"isomer_shift_mm_per_s": -8.26, "quadrupole_coupling_mm_per_s": 0.37, "Vzz_1e21_V_per_m2": -0.84, "asymmetry": 0.03, "Vzz_axis": "at 57° to its shortest bond (to Se)"}}}, "structure": {"cell": {"a": 7.153, "b": 12.386, "c": 7.893, "beta": 107.6}, "sites": [["K", "2a", 0, 0, 0], ["K", "4g", 0, 0.3283, 0], ["Sc", "2d", 0, 0.5, 0.5], ["Sb", "4h", 0, 0.1661, 0.5], ["Se", "4i", 0.2493, 0, 0.7053], ["Se", "8j", 0.2275, 0.3403, 0.7034]], "relaxed_in": "r²SCAN+rVV10", "starting_structure": "a calculated one from the Alexandria database"}, "ground_state": {"method": "r²SCAN+rVV10", "program": "dft", "energy_above_hull_meV_per_atom": 13, "magnetic_order": "none"}, "notes_on_the_results": {"notes": ["By Löwdin's projections, Sb's valence shell holds 1.95 s and 2.35 p electrons, of which the p orbital along the axis of Vzz holds 0.80 electrons, and the two across it 0.78 each on average. These counts move charge from anions to cations, so they compare only between sites with like neighbours, and to about 0.03 electron. In our tests an imbalance of under 0.2 electron followed the gradient poorly. In a few test crystals an s electron was worth about −19 mm/s of shift, and a p electron +1."]}, "run_times": {"this_property": ["r²SCAN+rVV10 single point with electric field gradients (12 atoms, 135 k-points): 11 s on 16 vCPUs (Intel Xeon).", "r²SCAN+rVV10 single point (12 atoms, 135 k-points): 19 s on 16 vCPUs (Intel Xeon).", "Together these used 8.0 vCPU-minutes."]}}